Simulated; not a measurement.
{"formula": "SrN2", "space_group": "C2/c", "property": "magnetic ground state among collinear orders", "method": {"name": "r²SCAN", "program": "dft", "known_error": "On metals with no moment on V to Ni or in an f shell in our tests, it told rightly whether a magnet has a net moment or is an antiferromagnet in 4 of 7, gave moments to 7 of 18 that have no magnetic order, and made weak magnets' moments several times too large. Its competing phases and elements may have used any of our builds. Put on one zero, their energies agreed within 0.13 meV per atom in nine of ten, but about one magnetic run in fifty ended in another state."}, "notes": ["The moments are spins alone, and a site's is that within a sphere whose radius is about 0.4 of its atom's shortest bond.", "r²SCAN makes azides too stable beside N₂. So an azide can seem stable though the real one would release energy by giving off N₂."], "caution": "Some of these results are doubtful; see the notes after them.", "values": {"magnetic_order": "antiferromagnetic", "kind_of_order_is_decided_in_this_method": true, "net_moment_μB_per_formula_unit": 0.0, "site_moments_μB": {"N": [0.25, -0.25, 0.16, -0.16]}, "list_of_orders": [{"order": "the ground state's order (spins opposed in half of the N–N pairs at 3.14 Å and all at 3.32 Å)", "energy_meV_per_magnetic_atom": -34}, {"order": "spins opposed in all of the N–N pairs at 3.14 Å and none at 3.32 Å", "energy_meV_per_magnetic_atom": -18.6}, {"order": "spins opposed in all of the N–N pairs at 3.14 Å and half at 3.32 Å", "energy_meV_per_magnetic_atom": -16.8}, {"order": "no moments", "energy_meV_per_magnetic_atom": 0}]}, "structure": {"cell": {"a": 6.672, "b": 4.159, "c": 6.892, "beta": 104.96}, "sites": [["Sr", "4e", 0, 0.1937, 0.25], ["N", "8f", 0.202, 0.3634, 0.9497]], "relaxed_in": "r²SCAN", "starting_structure": "a calculated one from the Open Quantum Materials Database"}, "ground_state": {"method": "r²SCAN", "program": "dft", "energy_above_hull_meV_per_atom": 10}, "notes_on_the_results": {"notes": ["By their coarse meshes of k-points, the list's energies can be several meV off.", "The crystal lies 10 meV per atom above another structure of this formula, a measured one (COD 1534678) in space group I4/mmm.", "Spins are parallel out to 1.25 Å, and opposed in half of the N–N pairs at 3.16 Å and in all at 3.32 Å. Only some starts reach its moments, and DFT often gives such a metal moments that the real one lacks, so this one's may not be real.", "This is the lowest state found from seven collinear starts. The list's distances and energies, per N, are from rougher runs with fewer k-points, on the structure relaxed from parallel spins. With the two compared states relaxed and with the full k-points, this state lies 40 meV per N below the state without moments."]}}